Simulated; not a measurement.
{"formula": "Cs2TcOBr5", "space_group": "I4mm", "property": "electric field gradients and quadrupole couplings", "method": {"name": "r²SCAN+rVV10", "program": "dft", "known_error": "In our tests on 74 crystals, 83 quadrupole couplings of various elements lay typically 10% from the measured ones, and within 25% four times in five, though small ones can be far off."}, "notes": ["The gradients are for atoms at rest. Vzz is the tensor's principal value of largest size. A coupling is the size of eQVzz/h, for the isotope's tabulated quadrupole moment Q (Stone, IAEA, INDC(NDS)-0833, 2021). A site's number counts its element's sites in the structure's order."], "caution": "The crystal's structure or ground state is in some doubt; see the notes after the results.", "values": {"sites": {"Cs": {"Vzz_1e21_V_per_m2": 5.96, "asymmetry": 0.01, "isotope": "133Cs", "quadrupole_coupling_size_MHz": 0.495, "highest_NQR_line_MHz": 0.106}, "Tc": {"Vzz_1e21_V_per_m2": 21.1, "asymmetry": 0.0, "isotope": "99Tc", "quadrupole_coupling_size_MHz": 65.7, "highest_NQR_line_MHz": 11.0}, "O": {"Vzz_1e21_V_per_m2": -5.63, "asymmetry": 0.0, "isotope": "17O", "quadrupole_coupling_size_MHz": 3.48, "highest_NQR_line_MHz": 1.04}, "Br1": {"Vzz_1e21_V_per_m2": 17.3, "asymmetry": 0.0, "Vzz_axis": "along c (towards a neighbouring Tc)", "isotope": "79Br", "quadrupole_coupling_size_MHz": 129, "highest_NQR_line_MHz": 64.7}, "Br2": {"Vzz_1e21_V_per_m2": 37.6, "asymmetry": 0.27, "Vzz_axis": "at right angles to c (towards a neighbouring Tc)", "isotope": "79Br", "quadrupole_coupling_size_MHz": 281, "highest_NQR_line_MHz": 142}}}, "structure": {"cell": {"a": 7.528, "c": 10.268}, "sites": [["Cs", "4b", 0, 0.5, 0], ["Tc", "2a", 0, 0, 0.2254], ["O", "2a", 0, 0, 0.0648], ["Br", "2a", 0, 0, 0.4887], ["Br", "8c", 0.2372, 0.2372, 0.2497]], "relaxed_in": "r²SCAN+rVV10", "starting_structure": "a calculated one from the Alexandria database"}, "ground_state": {"method": "r²SCAN+rVV10", "program": "dft", "energy_above_hull_meV_per_atom": 87, "magnetic_order": "none"}, "notes_on_the_results": {"notes": ["By Löwdin's projections, Br1's p orbital along the axis of Vzz holds 1.75 electrons, and the two across it 1.84 each on average; Br2's p orbital along the axis of Vzz holds 1.57 electrons, and the two across it 1.86 each on average. These counts move charge from anions to cations, so they compare only between sites with like neighbours, and to about 0.03 electron. In our tests such counts followed large changes of a gradient, but not always those of about 10%.", "The remaining notes are on the crystal's structure and ground state.", "At its size, the gap in r²SCAN+rVV10 is typically 20 to 40% too narrow, by our tests, and can be under half the real one."]}, "run_times": {"this_property": ["r²SCAN+rVV10 single point with electric field gradients (9 atoms, 5×5×5 k-mesh): 57 s on 4 vCPUs (Intel Xeon).", "r²SCAN+rVV10 single point (9 atoms, 5×5×5 k-mesh): 57 s on 4 vCPUs (Intel Xeon).", "Together these used 7.6 vCPU-minutes."]}}